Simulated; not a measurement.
{"material": "Cu₃Sn with Ni on 12 of 30 Cu sites and Zn on 1 of 10 Sn sites", "family": "alloyed compounds of solder joints and wire bonds", "design": {"compound": "Cu3Sn", "pad_additive": "Ni", "pad_percent": 40, "solder_additive": "Zn", "solder_percent": 10}, "formula": "Cu18Ni12Sn9Zn", "started_from": "a measured structure of the plain compound (Müller and Lidin, Acta Crystallographica B, 2014; Crystallography Open Database 2310774)", "space_group_of_that_start": "Cmcm", "method": "r²SCAN, at 0 K, with the cell and atoms relaxed and without spin–orbit coupling", "check_against_measurements": {"summary": "For plain compounds the change of volume passed its check against diffraction, where differences between two missed by 1.6 percentage points (root mean square, 106 crystals), or 2.1 for those of Fe and Co (19). So did an additive's effect on it in alloys without Fe or Co, missing by 0.8 in 10 series. The heat was compared with calorimetry on 52 crystals, and on 11 additions, whose effects it missed by 3.7 kJ for each mole of atoms, against a bar of 2.5, and the energy above rivals is unchecked.", "properties": {"change of volume": {"bar": "missed, with an error in an additive's effect of 1.01 percentage points in alloys with Fe or Co, the only ones that missed, against a bar of 1 and 1.7 for predicting no change", "least_change_taken_as_resolved": "2.2 percentage points"}, "heat of reaction": {"bar": "missed, with an error in a change of 11 kJ for each mole of atoms, against a bar of 8 and 27 for predicting no change", "least_change_taken_as_resolved": "11.1 kJ/mol of atoms"}}}, "warnings": "The compound is in the lowest of the ordered structures that were tried, which isn't always the one that is known, and it may form only when hot or under pressure. Most measured compounds of Cu, Ni, Fe and Co give out more heat than is calculated, so a positive heat needn't mean that one doesn't form. The rivals are the elements and a list of binary compounds, calculated in the same way, with no solid solutions or ternary compounds. Phonons aren't tested.", "volume_change_on_forming_from_the_solid_elements_percent": -11.66, "heat_of_formation_kJ_per_mole_of_atoms": -7.28, "energy_above_its_rivals_kJ_per_mole_of_atoms": 6.93, "rivals_lowest_mixture_by_shares_of_the_atoms": {"Cu": 0.45, "Ni3Sn2": 0.25, "NiSn": 0.25, "NiZn": 0.05}, "largest_move_of_an_atom_on_relaxing_angstrom": 0.2, "largest_strain_of_the_cells_shape_percent": 2.5, "passes_the_test_of_stability": true, "test_of_stability": "On relaxing, no atom moves by over 0.6 Å and the cell's shape strains by at most 12%. The crystal also lies at most 5 kJ for each mole of atoms above its rivals, or, if the compound without additives already lies above its own rivals, at most 5 kJ more than that.", "volume_cubic_angstrom_per_atom": 13.132, "density_g_per_cm3": 9.427, "structure_before_relaxing": {"cell_angstrom": [[5.3651, 0.0, 0.0], [0.0, 4.2114, 0.0], [-2.6826, 0.0, 23.2245]], "symbols": ["Cu", "Cu", "Cu", "Cu", "Cu", "Cu", "Cu", "Cu", "Cu", "Cu", "Cu", "Cu", "Ni", "Ni", "Cu", "Ni", "Ni", "Ni", "Ni", "Ni", "Cu", "Cu", "Cu", "Cu", "Ni", "Ni", "Ni", "Ni", "Cu", "Ni", "Sn", "Sn", "Sn", "Sn", "Sn", "Sn", "Sn", "Sn", "Sn", "Zn"], "fractional_positions": [[0.9691, 0.5, 0.9382], [0.0309, 0.0, 0.0618], [0.8696, 0.5, 0.7392], [0.1304, 0.0, 0.2608], [0.7692, 0.5, 0.5384], [0.2308, 0.0, 0.4616], [0.6692, 0.5, 0.3384], [0.3308, 0.0, 0.6616], [0.5686, 0.5, 0.1372], [0.4314, 0.0, 0.8628], [0.7775, 0.5, 0.032], [0.2225, 0.0, 0.968], [0.7455, 0.0, 0.968], [0.2545, 0.5, 0.032], [0.1693, 0.5, 0.8318], [0.8307, 0.0, 0.1682], [0.3375, 0.0, 0.1682], [0.6625, 0.5, 0.8318], [0.0683, 0.5, 0.6314], [0.9317, 0.0, 0.3686], [0.4369, 0.0, 0.3686], [0.5631, 0.5, 0.6314], [0.968, 0.5, 0.432], [0.032, 0.0, 0.568], [0.536, 0.0, 0.568], [0.464, 0.5, 0.432], [0.8673, 0.5, 0.2324], [0.1327, 0.0, 0.7676], [0.6349, 0.0, 0.7676], [0.3651, 0.5, 0.2324], [0.4662, 0.5, 0.9324], [0.5338, 0.0, 0.0676], [0.3662, 0.5, 0.7324], [0.6338, 0.0, 0.2676], [0.2661, 0.5, 0.5322], [0.7339, 0.0, 0.4678], [0.1663, 0.5, 0.3326], [0.8337, 0.0, 0.6674], [0.0668, 0.5, 0.1336], [0.9332, 0.0, 0.8664]]}, "structure_after_relaxing": {"cell_angstrom": [[5.4176, 0.0, 0.0112], [0.0, 4.2809, 0.0], [-2.6618, 0.0, 22.6428]], "symbols": ["Cu", "Cu", "Cu", "Cu", "Cu", "Cu", "Cu", "Cu", "Cu", "Cu", "Cu", "Cu", "Ni", "Ni", "Cu", "Ni", "Ni", "Ni", "Ni", "Ni", "Cu", "Cu", "Cu", "Cu", "Ni", "Ni", "Ni", "Ni", "Cu", "Ni", "Sn", "Sn", "Sn", "Sn", "Sn", "Sn", "Sn", "Sn", "Sn", "Zn"], "fractional_positions": [[0.9677, 0.5, 0.9353], [0.02896, 0.0, 0.05985], [0.86234, 0.5, 0.74123], [0.1323, 0.0, 0.25724], [0.7816, 0.5, 0.5409], [0.22231, 0.0, 0.45956], [0.6638, 0.5, 0.33776], [0.34059, 0.0, 0.66261], [0.57569, 0.5, 0.13985], [0.42027, 0.0, 0.86232], [0.79256, 0.5, 0.03143], [0.20271, 0.0, 0.96398], [0.72985, 0.0, 0.96304], [0.26911, 0.5, 0.03339], [0.14044, 0.5, 0.8367], [0.83732, 0.0, 0.16202], [0.33593, 0.0, 0.16326], [0.66812, 0.5, 0.83693], [0.07728, 0.5, 0.63691], [0.92609, 0.0, 0.36343], [0.43037, 0.0, 0.36445], [0.57215, 0.5, 0.63607], [0.96447, 0.5, 0.43294], [0.04, 0.0, 0.56697], [0.54015, 0.0, 0.56653], [0.46368, 0.5, 0.43367], [0.86925, 0.5, 0.2342], [0.12684, 0.0, 0.76911], [0.64239, 0.0, 0.77151], [0.37256, 0.5, 0.23553], [0.46813, 0.5, 0.9337], [0.53205, 0.0, 0.06437], [0.36, 0.5, 0.7394], [0.63681, 0.0, 0.26029], [0.28081, 0.5, 0.53554], [0.72308, 0.0, 0.46463], [0.16072, 0.5, 0.33308], [0.84433, 0.0, 0.66681], [0.07782, 0.5, 0.13757], [0.91944, 0.0, 0.86596]]}, "additives_sites": "One ordered arrangement, the lowest that the learned potential PET-MAD found on relaxing candidates. It also gave the starting volume.", "run_times": ["search of arrangements with the learned potential PET-MAD (40 atoms): 673 s on 16 vCPUs (AMD EPYC).", "r²SCAN relaxation of the cell (40 atoms): 6,479 s on 16 vCPUs (Intel Xeon).", "r²SCAN relaxation of the cell (40 atoms): 2,974 s on 60 vCPUs (Intel Xeon).", "r²SCAN bands in the DFT code (40 atoms): 173 s on 60 vCPUs (Intel Xeon)."]}